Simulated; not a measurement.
{"formula": "Tl2Cr2O7", "space_group": "P-1", "property": "infrared spectrum", "method": {"name": "r²SCAN, from the harmonic vibrations at Γ and the Born charges", "program": "dft", "known_error": "In our tests of r²SCAN on 200 measured infrared and Raman lines of 41 crystals, half of the frequencies were within 1.6% and nine in ten within 7%, soft ones worst, but no intensity was compared with a measurement."}, "notes": ["By symmetry, the optical modes are 33Ag, seen in Raman spectra alone; and 30Au, seen in infrared spectra alone.", "Only a few kinds of bond are examined in naming a mode's motion, so it may also stretch others.", "The lines are at their harmonic, transverse frequencies. Stability away from Γ wasn't calculated. Intensities are areas, averaged over directions and for a mole of the formula as it's written. A relative one has the largest as 100, and is null where symmetry forbids the line. Only the main shares of the kinetic energy are given.", "The values leave out spin–orbit coupling.", "The remaining notes are on the crystal's structure and ground state.", "The gap in r²SCAN is typically 20 to 30% too narrow, by our tests."], "structure": {"cell": {"a": 7.302, "b": 7.454, "c": 7.689, "alpha": 109.15, "beta": 91.57, "gamma": 109.14}, "sites": [["Tl", "2i", 0.1204, 0.0077, 0.2539], ["Tl", "2i", 0.3098, 0.5848, 0.7331], ["Cr", "2i", 0.1973, 0.5149, 0.247], ["Cr", "2i", 0.4205, 0.1243, 0.7785], ["O", "2i", 0.025, 0.3291, 0.0949], ["O", "2i", 0.1006, 0.6575, 0.3887], ["O", "2i", 0.2652, 0.1551, 0.6473], ["O", "2i", 0.3117, 0.425, 0.3618], ["O", "2i", 0.3249, 0.0871, 0.9549], ["O", "2i", 0.365, 0.6533, 0.1344], ["O", "2i", 0.4816, 0.9338, 0.6656]], "relaxed_in": "r²SCAN", "starting_structure": "a measured one from the Crystallography Open Database"}, "values": {"infrared_active_lines": 30, "strongest_line_cm-1": 784, "its_intensity_km_per_mol": 1986, "total_intensity_km_per_mol": 5861, "highest_polar_longitudinal_frequency_cm-1": 1011, "lines": [{"frequency_cm-1": 21, "symmetry": "Ag", "relative_intensity": null, "raman_active": true, "kinetic_energy": "Tl 72%, O 15%"}, {"frequency_cm-1": 30, "symmetry": "Au", "relative_intensity": 0, "raman_active": false, "kinetic_energy": "Tl 85%"}, {"frequency_cm-1": 30, "symmetry": "Ag", "relative_intensity": null, "raman_active": true, "kinetic_energy": "Tl 79%"}, {"frequency_cm-1": 33, "symmetry": "Au", "relative_intensity": 0, "raman_active": false, "kinetic_energy": "Tl 61%, O 27%"}, {"frequency_cm-1": 33, "symmetry": "Ag", "relative_intensity": null, "raman_active": true, "kinetic_energy": "Tl 85%"}, {"frequency_cm-1": 37, "symmetry": "Ag", "relative_intensity": null, "raman_active": true, "kinetic_energy": "Tl 97%"}, {"frequency_cm-1": 41, "symmetry": "Ag", "relative_intensity": null, "raman_active": true, "kinetic_energy": "Tl 89%"}, {"frequency_cm-1": 43, "symmetry": "Au", "relative_intensity": 0, "raman_active": false, "kinetic_energy": "Tl 75%, O 16%"}, {"frequency_cm-1": 46, "symmetry": "Ag", "relative_intensity": null, "raman_active": true, "kinetic_energy": "Tl 84%"}, {"frequency_cm-1": 50, "symmetry": "Au", "relative_intensity": 1, "raman_active": false, "kinetic_energy": "Tl 69%, O 19%"}, {"frequency_cm-1": 52, "symmetry": "Ag", "relative_intensity": null, "raman_active": true, "kinetic_energy": "Tl 41%, O 37%, Cr 21%"}, {"frequency_cm-1": 56, "symmetry": "Au", "relative_intensity": 2, "raman_active": false, "kinetic_energy": "O 47%, Tl 33%, Cr 20%"}, {"frequency_cm-1": 68, "symmetry": "Au", "relative_intensity": 4, "raman_active": false, "kinetic_energy": "Tl 39%, O 37%, Cr 24%"}, {"frequency_cm-1": 71, "symmetry": "Ag", "relative_intensity": null, "raman_active": true, "kinetic_energy": "O 49%, Cr 31%, Tl 20%"}, {"frequency_cm-1": 77, "symmetry": "Au", "relative_intensity": 5, "raman_active": false, "kinetic_energy": "O 50%, Cr 30%, Tl 20%"}, {"frequency_cm-1": 78, "symmetry": "Ag", "relative_intensity": null, "raman_active": true, "kinetic_energy": "O 57%, Cr 33%", "motion": "shifts Cr₂O₇ groups"}, {"frequency_cm-1": 87, "symmetry": "Ag", "relative_intensity": null, "raman_active": true, "kinetic_energy": "O 64%, Cr 33%", "motion": "turns Cr₂O₇ groups"}, {"frequency_cm-1": 90, "symmetry": "Au", "relative_intensity": 0, "raman_active": false, "kinetic_energy": "O 59%, Cr 35%", "motion": "turns Cr₂O₇ groups"}, {"frequency_cm-1": 100, "symmetry": "Au", "relative_intensity": 3, "raman_active": false, "kinetic_energy": "O 86%", "motion": "turns Cr₂O₇ groups"}, {"frequency_cm-1": 100, "symmetry": "Ag", "relative_intensity": null, "raman_active": true, "kinetic_energy": "O 70%, Cr 28%"}, {"frequency_cm-1": 104, "symmetry": "Ag", "relative_intensity": null, "raman_active": true, "kinetic_energy": "O 71%, Cr 22%"}, {"frequency_cm-1": 107, "symmetry": "Au", "relative_intensity": 0, "raman_active": false, "kinetic_energy": "O 90%", "motion": "bends Cr₂O₇ groups"}, {"frequency_cm-1": 112, "symmetry": "Au", "relative_intensity": 0, "raman_active": false, "kinetic_energy": "O 91%", "motion": "bends Cr₂O₇ groups"}, {"frequency_cm-1": 117, "symmetry": "Ag", "relative_intensity": null, "raman_active": true, "kinetic_energy": "O 89%", "motion": "bends Cr₂O₇ groups"}, {"frequency_cm-1": 125, "symmetry": "Ag", "relative_intensity": null, "raman_active": true, "kinetic_energy": "O 84%", "motion": "bends Cr₂O₇ groups"}, {"frequency_cm-1": 129, "symmetry": "Au", "relative_intensity": 0, "raman_active": false, "kinetic_energy": "O 92%", "motion": "bends Cr₂O₇ groups"}, {"frequency_cm-1": 132, "symmetry": "Ag", "relative_intensity": null, "raman_active": true, "kinetic_energy": "O 92%", "motion": "turns Cr₂O₇ groups"}, {"frequency_cm-1": 214, "symmetry": "Au", "relative_intensity": 0, "raman_active": false, "kinetic_energy": "O 79%, Cr 21%", "motion": "bends Cr₂O₇ groups"}, {"frequency_cm-1": 216, "symmetry": "Ag", "relative_intensity": null, "raman_active": true, "kinetic_energy": "O 81%, Cr 19%", "motion": "bends Cr₂O₇ groups"}, {"frequency_cm-1": 223, "symmetry": "Au", "relative_intensity": 0, "raman_active": false, "kinetic_energy": "O 80%, Cr 19%", "motion": "bends Cr₂O₇ groups"}, {"frequency_cm-1": 228, "symmetry": "Ag", "relative_intensity": null, "raman_active": true, "kinetic_energy": "O 83%, Cr 17%", "motion": "bends Cr₂O₇ groups"}, {"frequency_cm-1": 235, "symmetry": "Au", "relative_intensity": 0, "raman_active": false, "kinetic_energy": "O 84%, Cr 15%", "motion": "bends Cr₂O₇ groups"}, {"frequency_cm-1": 237, "symmetry": "Ag", "relative_intensity": null, "raman_active": true, "kinetic_energy": "O 85%", "motion": "bends Cr₂O₇ groups"}, {"frequency_cm-1": 334, "symmetry": "Au", "relative_intensity": 0, "raman_active": false, "kinetic_energy": "O 94%", "motion": "bends Cr₂O₇ groups"}, {"frequency_cm-1": 336, "symmetry": "Ag", "relative_intensity": null, "raman_active": true, "kinetic_energy": "O 96%", "motion": "bends Cr₂O₇ groups"}, {"frequency_cm-1": 369, "symmetry": "Ag", "relative_intensity": null, "raman_active": true, "kinetic_energy": "O 89%", "motion": "bends Cr₂O₇ groups"}, {"frequency_cm-1": 371, "symmetry": "Au", "relative_intensity": 0, "raman_active": false, "kinetic_energy": "O 86%", "motion": "bends Cr₂O₇ groups"}, {"frequency_cm-1": 377, "symmetry": "Au", "relative_intensity": 0, "raman_active": false, "kinetic_energy": "O 85%", "motion": "bends Cr₂O₇ groups"}, {"frequency_cm-1": 382, "symmetry": "Au", "relative_intensity": 0, "raman_active": false, "kinetic_energy": "O 82%, Cr 18%", "motion": "bends Cr₂O₇ groups"}, {"frequency_cm-1": 384, "symmetry": "Ag", "relative_intensity": null, "raman_active": true, "kinetic_energy": "O 88%", "motion": "bends Cr₂O₇ groups"}, {"frequency_cm-1": 387, "symmetry": "Ag", "relative_intensity": null, "raman_active": true, "kinetic_energy": "O 79%, Cr 21%", "motion": "bends Cr₂O₇ groups"}, {"frequency_cm-1": 389, "symmetry": "Au", "relative_intensity": 0, "raman_active": false, "kinetic_energy": "O 85%", "motion": "bends Cr₂O₇ groups"}, {"frequency_cm-1": 391, "symmetry": "Au", "relative_intensity": 1, "raman_active": false, "kinetic_energy": "O 84%, Cr 16%", "motion": "bends Cr₂O₇ groups"}, {"frequency_cm-1": 392, "symmetry": "Ag", "relative_intensity": null, "raman_active": true, "kinetic_energy": "O 86%", "motion": "bends Cr₂O₇ groups"}, {"frequency_cm-1": 394, "symmetry": "Ag", "relative_intensity": null, "raman_active": true, "kinetic_energy": "O 82%, Cr 18%", "motion": "bends Cr₂O₇ groups"}, {"frequency_cm-1": 400, "symmetry": "Au", "relative_intensity": 0, "raman_active": false, "kinetic_energy": "O 83%, Cr 17%", "motion": "bends Cr₂O₇ groups"}, {"frequency_cm-1": 402, "symmetry": "Ag", "relative_intensity": null, "raman_active": true, "kinetic_energy": "O 86%", "motion": "bends Cr₂O₇ groups"}, {"frequency_cm-1": 562, "symmetry": "Au", "relative_intensity": 2, "raman_active": false, "kinetic_energy": "O 54%, Cr 46%", "motion": "stretches Cr–O symmetrically"}, {"frequency_cm-1": 564, "symmetry": "Ag", "relative_intensity": null, "raman_active": true, "kinetic_energy": "O 54%, Cr 46%", "motion": "stretches Cr–O symmetrically"}, {"frequency_cm-1": 784, "symmetry": "Au", "relative_intensity": 100, "raman_active": false, "kinetic_energy": "O 77%, Cr 23%", "motion": "stretches Cr–O antisymmetrically"}, {"frequency_cm-1": 786, "symmetry": "Ag", "relative_intensity": null, "raman_active": true, "kinetic_energy": "O 78%, Cr 22%", "motion": "stretches Cr–O antisymmetrically"}, {"frequency_cm-1": 921, "symmetry": "Au", "relative_intensity": 28, "raman_active": false, "kinetic_energy": "O 80%, Cr 20%", "motion": "stretches Cr–O"}, {"frequency_cm-1": 927, "symmetry": "Ag", "relative_intensity": null, "raman_active": true, "kinetic_energy": "O 87%", "motion": "stretches Cr–O"}, {"frequency_cm-1": 937, "symmetry": "Au", "relative_intensity": 44, "raman_active": false, "kinetic_energy": "O 82%, Cr 18%", "motion": "stretches Cr–O"}, {"frequency_cm-1": 941, "symmetry": "Ag", "relative_intensity": null, "raman_active": true, "kinetic_energy": "O 73%, Cr 27%", "motion": "stretches Cr–O"}, {"frequency_cm-1": 950, "symmetry": "Ag", "relative_intensity": null, "raman_active": true, "kinetic_energy": "O 72%, Cr 28%", "motion": "stretches Cr–O"}, {"frequency_cm-1": 954, "symmetry": "Au", "relative_intensity": 24, "raman_active": false, "kinetic_energy": "O 70%, Cr 30%", "motion": "stretches Cr–O antisymmetrically"}, {"frequency_cm-1": 960, "symmetry": "Au", "relative_intensity": 34, "raman_active": false, "kinetic_energy": "O 78%, Cr 22%", "motion": "stretches Cr–O"}, {"frequency_cm-1": 960, "symmetry": "Ag", "relative_intensity": null, "raman_active": true, "kinetic_energy": "O 72%, Cr 28%", "motion": "stretches Cr–O"}, {"frequency_cm-1": 967, "symmetry": "Ag", "relative_intensity": null, "raman_active": true, "kinetic_energy": "O 76%, Cr 24%", "motion": "stretches Cr–O"}, {"frequency_cm-1": 971, "symmetry": "Au", "relative_intensity": 11, "raman_active": false, "kinetic_energy": "O 67%, Cr 33%", "motion": "stretches Cr–O antisymmetrically"}, {"frequency_cm-1": 978, "symmetry": "Au", "relative_intensity": 30, "raman_active": false, "kinetic_energy": "O 73%, Cr 27%", "motion": "stretches Cr–O"}, {"frequency_cm-1": 987, "symmetry": "Ag", "relative_intensity": null, "raman_active": true, "kinetic_energy": "O 67%, Cr 33%", "motion": "stretches Cr–O antisymmetrically"}]}, "ground_state": {"method": "r²SCAN", "program": "dft", "energy_above_hull_meV_per_atom": 0, "magnetic_order": "none"}, "notes_on_the_results": {"notes": ["The Born charges, as means over directions and each element's atoms, are 1.90 for Tl, 3.14 for Cr and −1.44 for O. A line's dipole needn't follow from the mean Born charges, since their principal values run from 2.31 to 3.63 for Cr and from −4.71 to −0.30 for O."]}, "run_times": {"this_property": ["r²SCAN DFPT Γ-point phonons, permittivity and Born charges with their ground state (22 atoms, 48 k-points, further k-points of its own for the field's response): 73 s on 16 vCPUs (AMD EPYC)."]}}